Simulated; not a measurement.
{"material": "amorphous Si₆₈Ca₂₅Zr₇ oxynitride with 5% N", "family": "silicate glasses and oxynitrides", "design": {"base": "Si", "second": "Zr", "second_percent": 7, "third": "Ca", "third_percent": 25, "fourth": null, "fourth_percent": 0, "nitrogen": 5}, "nominal_atomic_percent": {"Ca": 9.23, "N": 3.15, "O": 59.91, "Si": 25.12, "Zr": 2.59}, "method": "One cell of this glass, which learned potentials quenched from the melt and DFT then relaxed. One cell's values scatter about the glass's. Springs kept the hot anions from pairing. So fast a quench leaves more disorder than a real glass has, and the composition may really crystallise or unmix. VASP then calculated the cells in r²SCAN+rVV10 at one k-point, without spin. A cell counts as relaxed if no force is over 0.15 eV/Å. A learned potential proposes how the ions follow a strain or a field, and directions in which it slides are pinned. That can leave one cell's modulus a fifth too high. The moduli are Voigt's averages, an upper bound. Neighbours are counted within 1.32 times the cation's usual distance to its three nearest anions, and their means are over the cations. The mean bond length averages each kind of bond's median. The formation energy is from the elements' crystals and molecules, whose runs had their own cutoff and k-meshes, with no correction. The electrons' responses are plain r²SCAN's. The spectrum is of independent electrons on a finer mesh, with the empty bands raised by HSE06's shift. Tauc's line is fitted where α is 30,000 to 200,000 per cm, and no gap is given where it ends well below the cells' lowest transitions. The index is at 633 nm, from ε∞ in a finite field, with that spectrum's dispersion.", "check_against_measurements": {"summary": "Against measurements on dense films and bulk glasses of oxides and oxynitrides, this method's mean error, and its root-mean-square error in a change, were: density 1% low and 5% (45 cases); Young's modulus 18% low and 21% (29 cases); index 1% high and 3% (34 cases); dielectric constant κ 3% low and 37% (76 cases); Tauc gap 13% low and 23% (31 cases, and 1 with no value). Over amorphous materials of all sorts, they were 1% high and 2% for 50 bond lengths, and 1% high and 13% for 53 coordination numbers. No formation energy or thermal conductivity was compared.", "properties": {"density": {"bar": "met", "least_change_taken_as_resolved": "12%"}, "Young's modulus": {"bar": "missed, with an error in a change of 21% (23% among films), against a bar of 11% and 64% for predicting no change", "least_change_taken_as_resolved": "26%"}, "refractive index": {"bar": "missed, with an error in a change of 4.1% among films, against a bar of 3.5% and 19% for predicting no change", "least_change_taken_as_resolved": "7%"}, "dielectric constant κ": {"bar": "missed, with an error in a change of 37% (45% among films), against a bar of 15% and 90% for predicting no change", "least_change_taken_as_resolved": "57%"}, "Tauc gap": {"bar": "missed, with an error in a change of 23%, against a bar of 9% and 39% for predicting no change", "least_change_taken_as_resolved": "26%"}, "mean bond length": {"bar": "missed, with an error in a change of 2.7% among films, against a bar of 2% and 22% for predicting no change", "least_change_taken_as_resolved": "4%"}, "mean coordination number": {"bar": "missed, with an error in a change of 13% (15% among films), against a bar of 10% and 69% for predicting no change", "least_change_taken_as_resolved": "17%"}}}, "atoms_in_the_cell": {"Ca": 10, "N": 2, "O": 61, "Si": 25, "Zr": 2}, "density_g_per_cm3": 2.807, "youngs_modulus_gpa": 72.037, "mean_coordination": 4.595, "mean_bond_length_angstrom": 1.928, "formation_energy_ev_per_atom": -3.052, "static_dielectric_constant": 7.387, "refractive_index": 1.627, "tauc_gap_ev": 5.382, "bulk_modulus_gpa": 53.274, "shear_modulus_gpa": 28.258, "electronic_dielectric_constant": 2.603, "hse06_gap_between_levels_at_gamma_ev": 5.678, "failures": [], "structure_from_the_learned_potential": {"cubic_cell_side_angstrom": 11.129, "positions_angstrom": {"Ca": [[4.719, 1.839, 5.061], [1.991, 0.177, 10.93], [8.011, 4.102, 0.225], [5.53, 5.534, 9.65], [0.772, 8.392, 2.162], [10.722, 2.181, 8.542], [5.441, 7.679, 5.691], [6.611, 10.3, 3.111], [5.414, 1.215, 10.467], [0.223, 10.418, 5.925]], "N": [[3.018, 7.791, 1.558], [10.228, 2.033, 1.951]], "O": [[3.541, 1.819, 6.925], [2.729, 7.712, 8.483], [3.184, 10.853, 5.294], [4.882, 6.507, 3.165], [5.133, 6.605, 7.73], [1.496, 9.188, 4.094], [1.475, 3.343, 1.377], [1.635, 9.038, 10.252], [2.897, 10.788, 2.581], [7.681, 6.576, 5.364], [8.782, 10.797, 1.795], [8.611, 7.259, 7.876], [8.078, 0.419, 5.495], [6.414, 10.96, 0.799], [1.093, 6.129, 5.168], [10.024, 0.129, 8.034], [7.843, 4.831, 3.438], [6.91, 6.202, 0.387], [3.692, 5.836, 5.292], [7.818, 7.349, 2.695], [5.225, 4.087, 3.893], [4.699, 9.094, 7.493], [0.323, 1.912, 10.654], [1.724, 9.979, 7.668], [0.557, 4.928, 9.479], [3.088, 2.196, 3.224], [5.672, 0.372, 6.63], [0.243, 10.503, 1.333], [7.951, 2.483, 7.06], [9.526, 2.58, 4.84], [0.804, 6.573, 0.42], [0.84, 1.627, 6.642], [6.719, 9.425, 5.276], [9.008, 3.491, 9.261], [7.635, 10.167, 7.773], [10.565, 8.272, 5.744], [3.745, 0.209, 9.311], [6.453, 3.388, 9.342], [10.361, 4.334, 0.488], [2.307, 3.731, 5.767], [0.705, 3.086, 3.831], [2.169, 5.571, 7.507], [7.54, 4.951, 7.492], [5.738, 8.381, 1.741], [1.989, 3.191, 8.408], [8.309, 0.023, 10.185], [4.636, 7.709, 10.045], [5.182, 0.789, 3.17], [9.702, 6.484, 10.134], [9.949, 6.485, 3.88], [10.601, 0.456, 3.737], [3.13, 5.294, 9.96], [9.928, 5.666, 6.323], [4.212, 8.897, 3.817], [6.732, 3.163, 1.789], [7.903, 8.761, 0.472], [2.761, 4.767, 3.111], [3.754, 1.327, 0.793], [0.176, 7.758, 8.419], [6.993, 2.581, 4.531], [9.415, 9.086, 9.456]], "Si": [[2.883, 9.949, 4.009], [2.008, 3.346, 2.892], [6.982, 10.587, 6.342], [8.884, 10.464, 8.781], [4.357, 7.923, 2.478], [7.845, 10.407, 0.444], [10.294, 0.266, 2.059], [2.05, 4.744, 8.89], [4.118, 5.261, 3.816], [7.08, 7.563, 1.21], [7.725, 3.528, 8.323], [1.466, 8.741, 8.642], [3.834, 0.985, 2.336], [0.035, 2.863, 0.761], [2.254, 5.341, 5.942], [2.113, 2.527, 6.883], [10.549, 2.129, 3.669], [6.723, 3.646, 3.28], [8.333, 6.321, 3.827], [10.945, 5.614, 10.734], [8.162, 2.029, 5.525], [8.437, 6.09, 6.782], [10.729, 6.769, 5.345], [9.769, 7.628, 8.95], [4.38, 7.828, 8.437]], "Zr": [[2.698, 7.293, 10.825], [3.737, 10.93, 7.429]]}}, "structure_relaxed_by_dft": {"cubic_cell_side_angstrom": 11.064, "positions_angstrom": {"Ca": [[4.685, 1.86, 5.048], [1.973, 0.16, 10.908], [7.956, 4.058, 0.261], [5.476, 5.464, 9.632], [0.703, 8.308, 2.174], [10.661, 2.177, 8.482], [5.426, 7.6, 5.655], [6.614, 10.271, 3.113], [5.364, 1.243, 10.379], [0.179, 10.366, 5.871]], "N": [[2.976, 7.787, 1.568], [10.162, 2.028, 1.96]], "O": [[3.561, 1.817, 6.943], [2.736, 7.677, 8.426], [3.147, 10.853, 5.246], [4.886, 6.496, 3.133], [5.122, 6.536, 7.703], [1.466, 9.147, 4.07], [1.463, 3.34, 1.349], [1.592, 8.987, 10.18], [2.881, 10.751, 2.542], [7.641, 6.495, 5.305], [8.714, 10.731, 1.804], [8.537, 7.206, 7.815], [8.048, 0.384, 5.438], [6.358, 10.915, 0.774], [1.112, 6.108, 5.129], [9.975, 0.138, 7.944], [7.819, 4.786, 3.343], [6.847, 6.15, 0.396], [3.699, 5.824, 5.265], [7.795, 7.325, 2.658], [5.206, 4.071, 3.862], [4.711, 9.033, 7.437], [0.301, 1.887, 10.588], [1.699, 9.905, 7.583], [0.532, 4.9, 9.436], [3.074, 2.213, 3.209], [5.644, 0.36, 6.558], [0.236, 10.434, 1.344], [7.898, 2.404, 7.056], [9.486, 2.579, 4.855], [0.773, 6.547, 0.443], [0.85, 1.618, 6.578], [6.708, 9.322, 5.236], [8.95, 3.466, 9.236], [7.583, 10.098, 7.742], [10.47, 8.219, 5.722], [3.7, 0.154, 9.267], [6.385, 3.335, 9.295], [10.274, 4.314, 0.512], [2.355, 3.707, 5.734], [0.702, 3.121, 3.82], [2.147, 5.542, 7.476], [7.492, 4.877, 7.428], [5.709, 8.374, 1.724], [1.967, 3.165, 8.374], [8.299, 0.052, 10.124], [4.624, 7.671, 10.016], [5.169, 0.808, 3.159], [9.605, 6.448, 10.086], [9.916, 6.431, 3.838], [10.553, 0.461, 3.745], [3.107, 5.252, 9.936], [9.889, 5.604, 6.29], [4.183, 8.871, 3.811], [6.67, 3.082, 1.766], [7.855, 8.715, 0.423], [2.752, 4.785, 3.068], [3.73, 1.373, 0.774], [0.181, 7.656, 8.359], [6.962, 2.571, 4.523], [9.396, 9.042, 9.388]], "Si": [[2.851, 9.919, 3.976], [1.997, 3.361, 2.864], [6.948, 10.497, 6.296], [8.847, 10.414, 8.719], [4.334, 7.914, 2.466], [7.795, 10.362, 0.429], [10.225, 0.269, 2.072], [2.028, 4.715, 8.858], [4.114, 5.254, 3.781], [7.031, 7.532, 1.185], [7.666, 3.475, 8.291], [1.448, 8.674, 8.571], [3.827, 1.012, 2.313], [0.018, 2.846, 0.757], [2.267, 5.318, 5.912], [2.125, 2.509, 6.851], [10.5, 2.137, 3.674], [6.688, 3.6, 3.249], [8.297, 6.272, 3.771], [10.851, 5.588, 10.689], [8.123, 1.995, 5.51], [8.385, 6.023, 6.732], [10.676, 6.722, 5.314], [9.702, 7.57, 8.886], [4.387, 7.779, 8.4]], "Zr": [[2.668, 7.271, 10.785], [3.701, 10.846, 7.373]]}}, "run_times": ["melt and quench on the learned potential PET-MAD-S 1.6 (with VASP's single points, to correct its pressure), 6 runs (98 to 103 atoms): 5,312 to 6,212 s each on 4 vCPUs (AMD EPYC).", "r²SCAN+rVV10 relaxation in VASP, 6 runs (98 to 103 atoms): 256 to 1,857 s each on 16 vCPUs (AMD EPYC, Intel Xeon).", "r²SCAN response to a field in VASP, 4 runs (98 to 103 atoms): 948 to 2,265 s each on 16 vCPUs (AMD EPYC, Intel Xeon).", "r²SCAN+rVV10 force constants in VASP, 4 runs (98 to 103 atoms): 544 to 1,106 s each on 16 vCPUs (AMD EPYC).", "r²SCAN+rVV10 elastic constants in VASP, 6 runs (98 to 103 atoms): 756 to 1,335 s each on 16 vCPUs (AMD EPYC, Intel Xeon).", "HSE06 levels in VASP, 4 runs (98 to 103 atoms): 191 to 234 s each on 16 vCPUs (AMD EPYC, Intel Xeon).", "r²SCAN optical spectrum in VASP, 4 runs (98 to 103 atoms): 519 to 629 s each on 16 vCPUs (AMD EPYC).", "r²SCAN response to a field in VASP (again, by damped steps, as the Born charges had missed their sum rule) (100 atoms): 3,150 s on 16 vCPUs (AMD EPYC)."]}